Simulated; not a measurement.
{"formula": "HfRhIrPt", "space_group": "Pmmm", "property": "orbital make-up of the electronic states", "method": {"name": "r²SCAN, with Löwdin's projections of the states", "program": "our DFT code", "known_error": "In our tests on 61 crystals, our DFT code and VASP agreed within 0.05 eV on a centre and 1 point on a share nine times in ten, but another choice of orbitals often changes a share by 10 to 60% of itself, and typically moves a centre by 0.1 eV, or by 0.3 for an early metal's d and 0.7 for a metal's p."}, "notes": ["Our DFT code projects the states on free atoms' orbitals, made orthogonal by Löwdin's method, and our own script averages over energy, so counts and shares are approximate.", "A shell's centre is the mean energy of the middle 80% of its filled states, over all its element's atoms, and its marks are the means around their 10% and 90% points. Its count includes its share of the bonds, so a formally empty shell has one too.", "Energies are from the Fermi level, and states are counted down to −12 eV, or −17 for Hf 5d. A shell may have gaps between its marks, so its centre is a mean and needn't be a level. Weight in a distant band can pull a mark far out, and the centre too.", "Densities of states are of both spins, and are converged to about 5%, except beside narrow peaks and in dips. Those at the Fermi level are averaged over about 0.1 eV, so beside a steep edge they take in its tail.", "The rest of the states lies in shells that aren't named, such as most elements' outer s, or in no orbital, as between the atoms. Most metals' empty p shells aren't projected on, so their neighbours' counts and shares take in part of that weight.", "These states are calculated without spin–orbit coupling, which would split Hf 5d, Ir 5d and Pt 5d."], "values": {"filled_shells": {"Hf 5d": {"electrons_per_atom": 3.0, "centre_eV": -3.36, "lower_mark_eV": -6.0, "upper_mark_eV": -0.8}, "Rh 4d": {"electrons_per_atom": 8.2, "centre_eV": -2.75, "lower_mark_eV": -5.3, "upper_mark_eV": -0.9}, "Ir 5d": {"electrons_per_atom": 7.9, "centre_eV": -2.92, "lower_mark_eV": -5.5, "upper_mark_eV": -0.8}, "Pt 5d": {"electrons_per_atom": 8.8, "centre_eV": -3.99, "lower_mark_eV": -5.7, "upper_mark_eV": -1.5}}, "states_at_the_fermi_level_per_eV_per_atom": 0.47, "mean_states_per_eV_per_atom_in_ranges_from_the_fermi_level": {"−1.5 to 0 eV": 0.93, "−0.3 to 0 eV": 0.51, "0 to 0.3 eV": 0.52, "0 to 1.5 eV": 0.33}, "shares_at_the_fermi_level_percent": {"Rh 4d": 31, "Ir 5d": 30, "Pt 5d": 17, "Hf 5d": 9, "the rest": 13}, "states_at_the_fermi_level_per_eV_per_atom_of_its_element": {"Hf 5d": 0.17, "Rh 4d": 0.59, "Ir 5d": 0.57, "Pt 5d": 0.32}}, "structure": {"cell": {"a": 3.892, "b": 3.97, "c": 3.987}, "sites": [["Hf", "1a", 0, 0, 0], ["Rh", "1d", 0.5, 0, 0.5], ["Ir", "1f", 0.5, 0.5, 0], ["Pt", "1g", 0, 0.5, 0.5]], "relaxed_in": "r²SCAN", "starting_structure": "a calculated one from the Alexandria database"}, "ground_state": {"method": "r²SCAN", "program": "our DFT code", "energy_above_hull_meV_per_atom": 10, "magnetic_order": "none"}, "notes_on_the_results": {"notes": ["Within 1.5 eV of the Fermi level the density of states, per eV and atom and averaged over about 0.1 eV, is highest (1.44) at the lower end of that range. Within 1.5 eV of the Fermi level it is lowest (0.037) at +1.40 eV."]}, "run_times": {"this_property": ["Our DFT code, r²SCAN single point with density of states (4 atoms, 9×9×9 k-mesh, 17×17×17 k-mesh for the density of states): 43 s on 4 vCPUs (AMD EPYC)."]}}